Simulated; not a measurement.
{"formula": "Sc2ZnSi2", "space_group": "C2/m", "property": "Bader charges", "method": {"name": "r²SCAN, with Bader's analysis of the density", "program": "our DFT code", "known_error": "In our tests on over 100 crystals, our DFT code's and VASP's mean charges of an element differed by 0.01 e in the median, and by about 0.3 e at most, in perchlorates, where our DFT code's match a calculation with all the electrons."}, "notes": ["Sites are numbered by element in the order of the structure's list, and are given only where an element's atoms differ by 0.05 e or more.", "A Bader charge is not an oxidation state: in a salt it's usually smaller, and in an alloy it also counts how the atoms share the space.", "Our own script averages the atoms' charges, and gives any maximum of the density on a bond between two like atoms of a non-metal or metalloid to those atoms.", "Electrons between the atoms, as in an electride, count as an atom's unless the density has a maximum there."], "caution": "The crystal's structure or ground state is in some doubt; see the notes after the results.", "structure": {"cell": {"a": 10.073, "b": 4.006, "c": 9.531, "beta": 116.96}, "sites": [["Sc", "4i", 0.0039, 0, 0.1784], ["Sc", "4i", 0.1853, 0, 0.602], ["Zn", "4i", 0.2873, 0, 0.1568], ["Si", "4i", 0.3649, 0, 0.9314], ["Si", "4i", 0.4669, 0, 0.6062]], "relaxed_in": "r²SCAN", "starting_structure": "a calculated one, made by putting other elements into a structure from the Materials Project or the Crystallography Open Database and relaxing it with the learned potential PET-OMat"}, "values": {"mean_charges_e": {"Sc": 1.47, "Zn": -0.37, "Si": -1.28}, "charges_of_unlike_sites_e": {"Si1": -1.02, "Si2": -1.55}, "mean_basin_volumes_Å3": {"Sc": 11.8, "Zn": 16.4, "Si": 22.9}}, "ground_state": {"method": "r²SCAN", "program": "our DFT code", "energy_above_hull_meV_per_atom": 40, "magnetic_order": "none"}, "notes_on_the_results": {"notes": ["The remaining notes are on the crystal's structure and ground state.", "Another structure of this formula, one from OQMD in space group P4/mbm, lies 35 meV per atom below the crystal."]}, "run_times": {"this_property": ["Our DFT code, r²SCAN single point with Bader charges (10 atoms, 540 k-points): 11 s on 16 vCPUs (AMD EPYC)."]}}